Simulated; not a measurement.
{"formula": "Mg2Pd3", "space_group": "C2/m", "property": "optical response and colour of a metal", "method": {"name": "r²SCAN", "program": "dft", "known_error": "In our tests on 21 metals, its reflectance near 633 nm missed the measured one by 4 percentage points in the median, but by 19 to 28 in copper, TiN and AuAl₂, and in an earlier test by 38 in VN."}, "notes": ["The spectrum is that of independent particles, without local fields or spin–orbit coupling. The free electrons' damping isn't calculated, but taken as 0.1 eV. The transitions between bands are smeared by 0.1 eV, and their lifetimes, which would smooth peaks and dips, are left out.", "A reflectance is a flat surface's at normal incidence, and the colour is that of its mirror reflection in daylight. They and ε are means over polarisations. The film is free-standing and has that mean ε, and the sunlight is AM1.5G. The sphere is far smaller than the wavelength, and a value for a range is a mean over photon energy.", "The lowest plasmon is taken as the first energy at which ε₁ rises through zero with an ε₂ under 2, or under 5 if that zero is sharp."], "structure": {"cell": {"a": 14.36, "b": 4.211, "c": 5.474, "beta": 111.24}, "sites": [["Mg", "4i", 0.1982, 0, 0.1118], ["Mg", "4i", 0.4079, 0, 0.6692], ["Pd", "2a", 0, 0, 0], ["Pd", "2c", 0, 0, 0.5], ["Pd", "4i", 0.2051, 0, 0.6172], ["Pd", "4i", 0.3925, 0, 0.1639]], "relaxed_in": "r²SCAN", "starting_structure": "a guess, made by putting other elements into another crystal's structure, and relaxing or resizing it with learned potentials"}, "values": {"unscreened_plasma_energy_of_free_electrons_eV": 5.19, "least_unscreened_plasma_energy_over_polarisations_eV": 4.73, "polarisation_of_plasmon_and_onset": "in the direction in which the crystal conducts best", "lowest_plasmon_eV": null, "interband_onset_eV": null, "reflectance_percent": {"450 nm": 57, "550 nm": 63, "633 nm": 65, "650 nm": 65}, "permittivity_at_633_nm": {"ε1": -9.7, "ε2": 18}, "interband_ε2": {"0.5 eV": 62, "0.75 eV": 28, "1 eV": 30, "1.25 eV": 29, "1.5 eV": 25, "2 eV": 17, "3 eV": 8.6, "5 eV": 4.6}, "plasmonic_quality_−ε1/ε2_at_633_nm": 0.54, "colour_CIELAB": {"L*": 83, "a*": 0, "b*": 5, "C*": 5}, "sunlight_absorbed_by_an_opaque_piece_percent": 34, "daylight_through_a_10_nm_film_percent": 28, "width_of_hyperbolic_range_eV": 0.0, "absorption_of_a_small_sphere_in_water_um2_per_um3": {"400 to 700 nm": 21, "700 to 1350 nm": 4.7}, "mean_interband_ε2_from_800_to_2500_nm": 31}, "ground_state": {"method": "r²SCAN", "program": "dft", "energy_above_hull_meV_per_atom": 0, "magnetic_order": "none"}, "notes_on_the_results": {"notes": ["The free electrons' plasma energy is 5.19 eV (5.8 at 48° from a, 5.0 along b and 4.7 at 27° from c). The plasmon is given for light polarised in the direction in which the crystal conducts best. That polarisation's ε₁ first rises through zero at 7.24 eV, but with an ε₂ of 2.1 that is too damped to count as a plasmon. With such a loss a zero counts only if its width is under a fifth of its energy, and this one's width is 3.65 eV. That polarisation has no plasmon up to 24 eV.", "For light polarised in the direction in which the crystal conducts best, the ε₂ of the transitions between bands is already over 1 at 0.3 eV, the lowest energy that is looked at, so no onset is given.", "The absorption of a small sphere of it in water has no strong, clear peak between 0.5 and 5 eV, but rises to 101 μm² per μm³ by 5 eV. The sphere's plasmon needs ε₁ near −3.5 and a small ε₂.", "From 7.00 eV to 7.25 eV, ε₁ is negative for one polarisation and positive for another, and that is the widest of several such stretches. But to count as hyperbolic it has to be larger in size than ε₂ in both, and no such range is 0.05 eV wide. Within that stretch it comes nearest at 7.13 eV, where ε is −0.15 + 2.2i at 50° from c and 0.15 + 2.2i along b."]}, "run_times": {"this_property": ["r²SCAN single point with independent-particle optics (10 atoms, 384 k-points, 152 bands, k·p interpolation between the k-points): 3.7 min on 4 vCPUs (AMD EPYC)."]}}